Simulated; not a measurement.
{"material": "amorphous SiO₂/largely crystalline HfO₂ with an oxide layer of 50% Al and 50% Po", "family": "dipole layers between amorphous silica and largely crystalline hafnia", "design": {"dopant": "Al", "codopant": "Po", "share": 50}, "added_cations_1e14_per_cm2": {"Al": 3.63, "Po": 3.63}, "method": "Learned potentials made this structure. NEP89 quenched the two films, and PET-MAD relaxed them, and then, with every mass set to 25 u, melted the middle of the stack at 5000 K, held it at 3200 K for 4.5 ps, cooled it to 1400 K in 9 ps and then to 100 K, and relaxed it. r²SCAN at 500 eV (PAW, Γ point, dipole correction) then relaxed it for up to 12 steps, towards 0.12 eV/Å. Atoms tagged 0 stayed where the potentials put them, and those tagged 2 moved as one body. The undoped stacks' and crystalline oxides' values were calculated beforehand in the DFT code, with the same PAW files. A threshold shift is the vacuum step of a blank, which is the same stack with a layer of HfO₂, less this stack's.", "check_against_measurements": "This method missed its check: for six elements, differences between mean shifts were 0.32 V off, where 0.25 was allowed and predicting no change gives 0.44. That supports a large change's direction, and not its size. The other quantities are unchecked. Measured with Al alone, in other stacks: +40 mV for each 10¹⁴/cm² (Suarez-Segovia et al., IEEE Electron Device Letters), and +0.12 V for 0.56 nm of its oxide (Zheng et al., IEEE Transactions on Electron Devices, 2022). No measured shift was compared for Po.", "limits": "There is no silicon channel, gate metal or fixed charge, and the layer was put at the interface by hand. The potentials have no explicit long-range electrostatics. PET-MAD's energies favour large dipoles more than r²SCAN's do, so it probably exaggerates differences between layers. The slab's free faces can set its gap. The melt's height is fixed by an assumed volume for each oxide, which the added thickness mostly repeats.", "note": "This is one small glass. Its step scatters from glass to glass by 0.6 to 1.2 V, depending on the layer, so only the mean of many is a prediction. A state's shares are as the DFT code divides it among the atoms, and another division would give other shares.", "zero_of_the_shifts": "The blank only adds HfO₂ to HfO₂, which should shift nothing, yet its vacuum step lies 0.26 ± 0.05 V from that of the stack with no layer, for an unknown cause. So the zero of these shifts is unsure by about that much, and those from the blank were mostly more negative than the measured ones.", "threshold_shift_of_all_cells_V": {"mean": -0.625, "standard_error": 0.078, "cells": 123, "mean_from_the_stack_with_no_layer": -0.358}, "r2SCAN": {"vacuum_step_hafnia_less_silica_eV": -0.175, "slab_gap_eV": 2.702, "highest_filled_state_shares": {"Si": 0.01, "O": 0.9, "Hf": 0.02, "Po": 0.07, "Al": 0.0}, "lowest_empty_state_shares": {"Si": 0.04, "O": 0.46, "Hf": 0.0, "Po": 0.49, "Al": 0.01}, "threshold_shift_V": -1.8, "largest_force_left_eV_per_angstrom": 0.089, "dopants": {"Al": {"effective_coordination_number": 4.31, "oxygen_bond_angstrom": 1.808, "share_of_its_oxygens_on_Si": 0.24, "share_of_its_oxygens_on_Hf": 0.65}, "Po": {"effective_coordination_number": 3.59, "oxygen_bond_angstrom": 2.078, "share_of_its_oxygens_on_Si": 0.47, "share_of_its_oxygens_on_Hf": 0.33}}, "Si_O_Si_bridges": 42, "oxygens_on_one_Si": 12, "O_O_bonds": 0}, "structure_from_the_learned_potentials": {"cell_angstrom": [10.5, 10.5, 29.0], "elements": "Si Si O O O Si O Si Si O O Si O O Si O O O O O O Si O O Si Si Si Si O O O Si O O O O Si O Si O O O O O Si O O O Si O O Si O Si O O Si O O O Si O Si O O O O O Si O Si O O O O Hf O Hf O Hf O O Hf O Hf Hf O O Hf O O O Hf O Hf O Hf O O O Hf O Hf O Hf Hf O Hf O O O O O O O O O O O O Hf O O O O Hf Hf O O Hf O O O Hf Hf Hf O Hf O O Hf O O O O O O Po Al O Po Po O Po Al O O O Al O O O O O O Al", "tags": "0110110001000111101101101011110110011101111111001001001110100000110001002121111122221222211212122111112211122121112121212212121212222122211122111111111111111111111111", "positions_angstrom": [[5.265, 9.789, 6.187], [7.555, 5.79, 9.266], [1.036, 5.394, 13.367], [4.364, 3.748, 6.592], [8.54, 5.086, 10.341], [0.749, 3.857, 12.841], [2.082, 4.79, 7.242], [4.171, 7.804, 8.2], [0.012, 1.104, 6.914], [7.208, 7.82, 12.748], [4.382, 6.175, 7.92], [0.307, 8.926, 5.922], [2.952, 1.602, 7.397], [8.211, 1.852, 14.924], [0.221, 8.466, 10.641], [6.659, 2.441, 10.776], [6.086, 6.784, 14.967], [5.263, 8.869, 7.564], [9.162, 2.425, 9.789], [0.568, 7.237, 11.623], [6.665, 4.502, 8.712], [1.754, 6.455, 12.379], [1.797, 2.918, 9.147], [0.81, 10.486, 6.025], [8.942, 3.285, 14.919], [8.231, 9.89, 6.159], [3.968, 8.272, 12.744], [6.435, 7.994, 11.3], [2.742, 5.582, 11.424], [0.829, 1.023, 13.175], [0.596, 0.721, 8.412], [6.409, 8.141, 14.143], [10.343, 3.274, 14.027], [3.448, 6.298, 5.551], [4.139, 8.991, 5.261], [6.586, 9.534, 10.86], [2.933, 9.438, 10.265], [8.73, 0.905, 12.394], [2.056, 1.378, 8.73], [9.266, 3.737, 16.456], [9.43, 8.175, 9.73], [2.671, 4.845, 15.869], [6.765, 6.935, 10.1], [4.363, 4.47, 13.379], [9.644, 3.93, 10.086], [2.3, 3.258, 12.479], [1.498, 8.148, 5.131], [10.365, 4.466, 8.718], [10.088, 0.03, 12.804], [6.758, 9.815, 5.5], [2.825, 8.132, 7.342], [5.823, 3.385, 9.71], [8.307, 6.558, 8.012], [2.994, 7.885, 5.734], [4.025, 8.421, 9.661], [2.893, 0.486, 9.792], [3.617, 4.305, 11.976], [8.932, 0.849, 6.551], [7.214, 9.836, 18.084], [9.318, 9.075, 5.233], [3.603, 5.219, 6.812], [0.397, 2.699, 6.803], [4.455, 2.186, 7.198], [5.073, 0.924, 6.361], [4.59, 3.914, 10.696], [0.038, 3.919, 11.421], [5.297, 2.321, 8.597], [10.45, 8.149, 7.34], [1.056, 3.74, 7.912], [2.696, 7.425, 13.281], [9.045, 8.014, 8.17], [8.076, 9.159, 7.592], [2.139, 5.786, 23.809], [1.92, 7.686, 16.719], [9.135, 5.785, 23.806], [9.278, 8.941, 18.176], [6.084, 6.303, 17.999], [4.026, 6.192, 19.76], [9.331, 7.516, 16.344], [7.346, 0.782, 19.635], [9.128, 2.976, 23.865], [2.134, 0.535, 23.815], [0.386, 1.827, 23.443], [0.39, 0.573, 21.86], [7.341, 0.582, 16.179], [9.142, 9.664, 22.346], [9.14, 0.536, 23.817], [0.385, 3.3, 22.057], [3.887, 7.075, 23.441], [7.524, 4.213, 18.374], [5.735, 7.163, 20.38], [5.637, 8.225, 23.868], [7.34, 5.797, 19.732], [5.632, 0.535, 23.802], [2.108, 8.661, 18.561], [7.395, 0.568, 21.859], [2.138, 4.413, 22.338], [9.219, 5.038, 20.189], [1.988, 4.547, 20.212], [2.165, 1.939, 19.879], [5.488, 3.563, 18.33], [5.597, 9.911, 20.144], [9.132, 4.41, 22.34], [7.373, 5.822, 21.859], [0.507, 5.989, 19.792], [3.816, 0.757, 19.672], [3.411, 10.281, 17.959], [5.63, 4.415, 22.342], [2.139, 2.977, 23.866], [0.906, 5.151, 17.944], [2.137, 8.227, 23.867], [0.268, 2.566, 18.287], [2.279, 9.875, 20.265], [5.598, 1.929, 19.58], [7.392, 8.546, 22.056], [8.948, 2.065, 19.808], [5.632, 5.783, 23.82], [9.933, 9.328, 13.83], [3.875, 0.566, 21.854], [3.498, 2.392, 15.127], [5.638, 9.657, 22.338], [5.63, 2.975, 23.866], [4.044, 7.851, 18.511], [3.888, 8.542, 22.049], [0.532, 10.13, 18.326], [3.882, 1.826, 23.435], [2.118, 3.458, 18.484], [3.884, 3.29, 22.041], [5.622, 4.587, 20.179], [7.386, 7.075, 23.443], [0.39, 8.546, 22.046], [0.392, 5.823, 21.854], [7.38, 3.295, 22.047], [0.269, 1.008, 19.724], [0.39, 7.079, 23.437], [2.139, 9.663, 22.34], [3.891, 5.819, 21.857], [5.979, 8.308, 18.772], [3.736, 2.268, 17.798], [9.085, 10.011, 20.077], [7.383, 1.829, 23.437], [9.142, 8.225, 23.869], [3.813, 4.697, 18.411], [9.186, 10.122, 16.48], [2.639, 0.039, 15.346], [1.565, 8.734, 9.808], [7.952, 4.48, 14.384], [2.844, 1.06, 13.669], [8.953, 3.01, 18.124], [4.934, 7.457, 11.766], [1.02, 6.055, 16.084], [7.235, 5.508, 16.124], [10.423, 9.87, 11.352], [7.943, 0.852, 10.502], [4.073, 4.104, 15.088], [7.348, 9.154, 14.99], [0.18, 7.68, 18.835], [5.416, 0.648, 16.122], [9.122, 8.877, 15.265], [7.998, 7.587, 19.092], [2.238, 7.118, 20.012], [4.938, 8.87, 13.89], [3.243, 9.492, 11.876], [5.553, 4.158, 16.185], [7.604, 1.816, 17.748], [3.753, 0.886, 16.541]]}, "structure_after_r2SCAN": {"cell_angstrom": [10.5, 10.5, 29.0], "elements": "Si Si O O O Si O Si Si O O Si O O Si O O O O O O Si O O Si Si Si Si O O O Si O O O O Si O Si O O O O O Si O O O Si O O Si O Si O O Si O O O Si O Si O O O O O Si O Si O O O O Hf O Hf O Hf O O Hf O Hf Hf O O Hf O O O Hf O Hf O Hf O O O Hf O Hf O Hf Hf O Hf O O O O O O O O O O O O Hf O O O O Hf Hf O O Hf O O O Hf Hf Hf O Hf O O Hf O O O O O O Po Al O Po Po O Po Al O O O Al O O O O O O Al", "tags": "0110110001000111101101101011110110011101111111001001001110100000110001002121111122221222211212122111112211122121112121212212121212222122211122111111111111111111111111", "positions_angstrom": [[5.265, 9.789, 6.187], [7.551, 5.796, 9.266], [1.071, 5.499, 13.288], [4.364, 3.748, 6.592], [8.541, 5.102, 10.34], [0.838, 3.949, 12.788], [2.082, 4.79, 7.242], [4.171, 7.804, 8.2], [0.012, 1.104, 6.914], [7.284, 7.981, 12.664], [4.382, 6.175, 7.92], [0.307, 8.926, 5.922], [2.952, 1.602, 7.397], [8.287, 2.114, 14.847], [0.221, 8.567, 10.616], [6.644, 2.442, 10.771], [6.254, 7.018, 14.926], [5.263, 8.869, 7.564], [9.152, 2.457, 9.754], [0.619, 7.405, 11.654], [6.665, 4.502, 8.712], [1.809, 6.578, 12.35], [1.801, 2.919, 9.14], [0.81, 10.486, 6.025], [9.088, 3.509, 14.855], [8.231, 9.89, 6.159], [4.026, 8.357, 12.742], [6.462, 8.068, 11.246], [2.788, 5.742, 11.354], [1.011, 1.141, 12.928], [0.596, 0.721, 8.412], [6.521, 8.351, 14.073], [10.516, 3.331, 14.01], [3.448, 6.298, 5.551], [4.139, 8.991, 5.261], [6.591, 9.596, 10.75], [2.951, 9.47, 10.254], [8.8, 1.067, 12.375], [2.056, 1.378, 8.73], [9.433, 3.96, 16.383], [9.44, 8.18, 9.724], [2.876, 5.142, 15.699], [6.767, 6.964, 10.075], [4.489, 4.684, 13.264], [9.648, 3.949, 10.086], [2.402, 3.418, 12.411], [1.498, 8.148, 5.131], [10.365, 4.466, 8.718], [10.194, 0.208, 12.714], [6.758, 9.815, 5.5], [2.825, 8.132, 7.342], [5.83, 3.394, 9.7], [8.307, 6.558, 8.012], [2.994, 7.885, 5.734], [4.014, 8.416, 9.659], [2.925, 0.517, 9.785], [3.681, 4.468, 11.91], [8.932, 0.849, 6.551], [7.371, 10.105, 17.98], [9.318, 9.075, 5.233], [3.603, 5.219, 6.812], [0.397, 2.699, 6.803], [4.455, 2.186, 7.198], [5.073, 0.924, 6.361], [4.604, 3.995, 10.629], [0.08, 3.941, 11.389], [5.297, 2.321, 8.597], [10.45, 8.149, 7.34], [1.056, 3.74, 7.912], [2.765, 7.498, 13.297], [9.045, 8.014, 8.17], [8.076, 9.159, 7.592], [2.33, 6.056, 23.697], [2.114, 7.945, 16.59], [9.325, 6.056, 23.694], [9.452, 9.2, 18.089], [6.335, 6.575, 17.844], [4.188, 6.436, 19.663], [9.388, 7.699, 16.209], [7.512, 1.04, 19.546], [9.319, 3.247, 23.753], [2.324, 0.806, 23.703], [0.576, 2.098, 23.331], [0.58, 0.844, 21.748], [7.47, 0.822, 16.102], [9.332, 9.935, 22.234], [9.33, 0.807, 23.705], [0.576, 3.57, 21.945], [4.077, 7.346, 23.33], [7.705, 4.48, 18.257], [5.907, 7.411, 20.25], [5.827, 8.496, 23.757], [7.533, 6.065, 19.629], [5.823, 0.805, 23.69], [2.296, 8.911, 18.445], [7.585, 0.839, 21.747], [2.328, 4.683, 22.226], [9.412, 5.299, 20.056], [2.195, 4.83, 20.097], [2.361, 2.2, 19.777], [5.68, 3.813, 18.216], [5.776, 10.171, 20.039], [9.323, 4.681, 22.228], [7.563, 6.092, 21.747], [0.697, 6.252, 19.685], [4.004, 1.004, 19.587], [3.61, 10.527, 17.858], [5.82, 4.686, 22.23], [2.33, 3.248, 23.754], [1.118, 5.406, 17.824], [2.328, 8.498, 23.756], [0.455, 2.827, 18.198], [2.462, 10.136, 20.142], [5.766, 2.192, 19.481], [7.582, 8.816, 21.945], [9.121, 2.316, 19.692], [5.823, 6.054, 23.708], [10.091, 9.522, 13.76], [4.065, 0.837, 21.742], [3.655, 2.622, 14.983], [5.828, 9.927, 22.226], [5.82, 3.246, 23.754], [4.23, 8.07, 18.383], [4.078, 8.812, 21.937], [0.712, 10.39, 18.214], [4.072, 2.096, 23.323], [2.312, 3.702, 18.396], [4.074, 3.56, 21.929], [5.81, 4.861, 20.049], [7.577, 7.345, 23.332], [0.58, 8.816, 21.935], [0.582, 6.093, 21.742], [7.57, 3.566, 21.935], [0.46, 1.26, 19.621], [0.58, 7.35, 23.325], [2.329, 9.934, 22.228], [4.082, 6.089, 21.746], [6.141, 8.565, 18.665], [3.914, 2.522, 17.664], [9.269, 10.275, 19.954], [7.573, 2.1, 23.326], [9.332, 8.496, 23.757], [4.005, 4.952, 18.285], [9.322, 10.342, 16.365], [2.73, 0.296, 15.277], [1.563, 8.817, 9.777], [8.21, 4.754, 14.282], [2.996, 1.25, 13.602], [9.12, 3.259, 18.043], [4.982, 7.527, 11.765], [1.242, 6.306, 15.998], [7.436, 5.76, 16.053], [10.344, 9.995, 11.238], [7.977, 0.908, 10.52], [4.264, 4.333, 14.995], [7.466, 9.413, 14.844], [0.357, 7.91, 18.665], [5.546, 0.853, 15.953], [9.224, 9.087, 15.17], [8.174, 7.864, 19.008], [2.408, 7.393, 19.892], [5.019, 9.032, 13.82], [3.262, 9.535, 11.856], [5.746, 4.378, 16.073], [7.73, 2.084, 17.65], [3.913, 1.132, 16.447]]}, "run_times": ["melt and quench of 2 cells with the learned potential PET-MAD, 64 runs (166 atoms): 2,505 to 5,119 s each on 4 vCPUs (AMD EPYC, Intel Xeon).", "r²SCAN relaxation, 127 runs (166 atoms): 404 to 3,787 s each on 16 vCPUs (AMD EPYC, Intel Xeon).", "HSE06 single point, 4 runs (166 atoms): 652 to 1,815 s each on 16 vCPUs (AMD EPYC, Intel Xeon)."]}